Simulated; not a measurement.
{"formula": "ScTiSbO6", "space_group": "P-31c", "property": "point defect", "of": {"defect": "Mg on Sc's site"}, "method": {"name": "HSE06 supercell at one k-point, with the atoms held where r²SCAN left them after a search in PBEsol, and corrected for its size", "program": "VASP 6.6.1, with our DFT code for the band gap and the permittivities, and pydefect 0.10.1 for the correction", "known_error": "Only two deep acceptors' levels were checked, which were 0.06 and 0.13 eV deeper than measured; it binds localised holes less deeply than our study in r²SCAN, by up to 2 eV in the widest gaps."}, "notes": ["Charges from +3 to −1 were calculated, in a supercell of 72 atoms whose images lie 10.2 Å apart. There, at one mean-value k-point, away from Γ, VASP relaxed 15 defect structures with PBEsol, and then, with r²SCAN, the best at each charge that the defect held. A relaxation stops, often at its first step in the second functional, once it is predicted to gain under 4 meV more in the first or 8 meV in the second, and that gain is counted. One that runs out of steps may have up to 50 meV left. The size correction (after Kumagai and Oba) uses a static permittivity of 27 to 28 by axis.", "VASP then ran HSE06 on four of the defect's structures and on the perfect cell, with the atoms held. Those are the states that were stable in r²SCAN or might become so, and the hybrid hasn't tested any other charge. The valence-band top is the perfect cell's highest level, moved by r²SCAN's step from its k-point to the true top, and the gap of 4.4 eV is HSE06's by our DFT code. These values leave out spin–orbit coupling, which hardly changes the ground state's gap.", "Only the nearest neighbours are listed, so longer bonds may be left out.", "In such a compound of Ti, HSE06's gap may be too wide as well as too narrow, and the levels' depths err with it.", "The remaining notes are on the crystal's structure and ground state.", "In a wide-gap oxide of Ti, V, Nb, Ta, Mo or W, the gap in r²SCAN is typically 0 to 15% below the measured edge of absorption, by our tests."], "caution": "Some of these results are doubtful; see the notes after them.", "values": {"host_band_gap_eV": 4.44, "stable_charges": null, "transition_levels": [{"charges": "+2/0", "above_valence_band_eV": null, "below_conduction_band_eV": null}, {"charges": "0/-1", "above_valence_band_eV": 0.72, "below_conduction_band_eV": 3.72}]}, "structure": {"cell": {"a": 5.103, "c": 9.12}, "sites": [["Sc", "2b", 0, 0, 0], ["Ti", "2c", "1/3", "2/3", 0.25], ["Sb", "2d", "2/3", "1/3", 0.25], ["O", "12i", 0.0025, 0.3497, 0.1334]], "relaxed_in": "r²SCAN", "starting_structure": "a calculated one from the Alexandria database"}, "ground_state": {"method": "r²SCAN", "program": "our DFT code", "energy_above_hull_meV_per_atom": 58, "magnetic_order": "none"}, "notes_on_the_results": {"notes": ["The study in r²SCAN has these doubts. At a charge of +2, but for the move of the valence-band top to HSE06's, holes are bound hardly more deeply than in the perfect crystal, if at all, and may lie on the host. So that charge isn't counted. The closed shell at a charge of +1 came out unstable beside a stable open one, from whose structure it wasn't started. So a lower form or spin of it may have been missed, and its energy and levels aren't settled. By this method a hole also traps itself in the perfect crystal, by 0.67 eV, so no more than the rest of its depth binds it to the defect. Whether a charge more positive than +1 is stable isn't known, since that turns on an energy that this method can't give. The hybrid ran only on its structures, so a level beside a charge of +2 and +1 isn't settled here either.", "As the Fermi level rises through the gap, the defect's charge seems to go from +2 to 0, then −1. (+2/0) isn't settled, and came out 0.47 eV above the valence-band top and 3.96 eV below the conduction-band bottom. It takes more than one electron at once (negative U), and there the charge +1 lies 0.26 eV higher. (0/−1) lies 0.72 eV above the valence-band top and 3.72 eV below the conduction-band bottom.", "Counting from the valence-band top, the study from r²SCAN's energies, in the same gap, has (+2/0) unsettled at 0.30 eV; (0/−1) at 0.90 eV. That study's energy at a charge of 0 isn't plain r²SCAN's, whose self-interaction tends to spread a carrier. The trapped hole's energy is taken from its orbital, as calculated in the same structure without that carrier. Not all of that study's levels are settled.", "At a charge of −1, it has 6 O at 2.17 Å, where Sc had 6 O at 2.15 Å. At a charge of 0, with one unpaired electron and 74% of the atoms' spin on one O, it has 6 O at 2.09 to 2.21 Å, where Sc had 6 O at 2.15 Å. At a charge of +2, with one unpaired electron and 60% of the atoms' spin on one O, it has 6 O at 2.00 to 2.33 Å, where Sc had 6 O at 2.15 Å, and one O atom has moved 1.3 Å off its site, and two O have formed a bond of 1.45 Å.", "At a charge of +1, HSE06 leaves a force of 1.1 eV/Å, net of any in the perfect cell, on an atom of a localised state that misses being stable by 0.26 eV, so that state might gain up to some tenths of an eV by relaxing. With self-interaction taken out, the study in r²SCAN traps a hole 0.90 eV from the valence-band top, at a charge of 0. Methods can differ by half an eV or more on such a carrier, even on one structure."]}, "run_times": {"this_property": ["Our DFT code, r²SCAN single point (18 atoms, 48 k-points): 11 s on 4 vCPUs (Intel Xeon).", "Our DFT code, HSE06 single point with band energies (18 atoms, 32 k-points, bands at 1 k-point): 31 s on 16 vCPUs (Intel Xeon).", "Our DFT code, r²SCAN single point with band energies (18 atoms, 144 k-points, bands at 4 k-points): 23 s on 4 vCPUs (Intel Xeon).", "Our DFT code, r²SCAN DFPT Γ-point phonons, permittivity and Born charges with their ground state (18 atoms, 48 k-points, further k-points of its own for the field's response): 26 s on 16 vCPUs (AMD EPYC).", "pydefect, finite-size charge corrections, 22 runs: 1 to 3 s each on 4 vCPUs (AMD EPYC), summing to 45 s.", "Its runs, timed or not, include those on the perfect crystal, and the semilocal search for the defect's structures."]}}